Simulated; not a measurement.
{"formula": "C13H20Br2N4Ni", "space_group": "P-1", "property": "Bader charges", "method": {"name": "r²SCAN+rVV10, with Bader's analysis of the density", "program": "our DFT code", "known_error": "In our tests on over 100 crystals, our DFT code's and VASP's mean charges of an element differed by 0.01 e in the median, and by about 0.3 e at most, in perchlorates, where our DFT code's match a calculation with all the electrons."}, "notes": ["Sites are numbered by element in the order of the structure's list, and are given only where an element's atoms differ by 0.05 e or more.", "A Bader charge is not an oxidation state: in a salt it's usually smaller, and in an alloy it also counts how the atoms share the space.", "Our own script averages the atoms' charges, and gives any maximum of the density on a bond between two like atoms of a non-metal or metalloid to those atoms.", "The remaining notes are on the crystal's structure and ground state.", "Without a U, the gap in r²SCAN+rVV10 of a compound with moments on an open d shell can be several times too narrow.", "r²SCAN+rVV10 can choose the wrong magnetic order, or give one to a crystal that really has none."], "caution": "The crystal's structure or ground state is in some doubt; see the notes after the results.", "values": {"mean_charges_e": {"N": -0.85, "H": 0.06, "Ni": 1.07, "C": 0.19, "Br": -0.62}, "charges_of_unlike_sites_e": {"N1": -0.88, "N2": -0.88, "N3": -0.82, "N4": -0.83, "H1": 0.08, "H2": 0.1, "H3": 0.07, "H4": 0.07, "H5": 0.04, "H6": 0.07, "H7": 0.07, "H8": 0.09, "H9": 0.05, "H10": 0.06, "H11": 0.06, "H12": 0.02, "H13": 0.06, "H14": 0.03, "H15": 0.05, "H16": 0.02, "H17": 0.05, "H18": 0.04, "H19": 0.04, "H20": 0.06, "C1": -0.01, "C2": 0.42, "C3": 0.35, "C4": 0.35, "C5": 0.42, "C6": -0.01, "C7": 0.49, "C8": -0.01, "C9": 0.01, "C10": 0.0, "C11": 0.48, "C12": -0.01, "C13": -0.03}, "mean_basin_volumes_Å3": {"N": 10.6, "H": 6.4, "Ni": 12.5, "C": 9.2, "Br": 39.8}}, "structure": {"cell": {"a": 8.224, "b": 8.171, "c": 13.741, "alpha": 85.96, "beta": 74.26, "gamma": 60.96}, "sites": [["N", "2i", 0.0117, 0.3009, 0.0913], ["N", "2i", 0.078, 0.7447, 0.6278], ["N", "2i", 0.1581, 0.7045, 0.881], ["N", "2i", 0.2377, 0.6011, 0.65], ["H", "2i", 0.0057, 0.9369, 0.7434], ["H", "2i", -0.0006, 0.8183, 0.1262], ["H", "2i", 0.0285, 0.5396, 0.7847], ["H", "2i", 0.0895, 0.2296, 0.5739], ["H", "2i", 0.1135, 0.034, 0.5123], ["H", "2i", 0.1549, -0.0114, 0.3322], ["H", "2i", 0.1882, 0.3914, 0.1205], ["H", "2i", 0.2352, 0.4456, 0.4372], ["H", "2i", 0.2485, 0.1435, 0.4511], ["H", "2i", 0.2719, 0.2123, 0.2614], ["H", "2i", 0.2841, 0.3774, 0.9462], ["H", "2i", 0.3075, 0.0559, 0.1668], ["H", "2i", 0.324, 0.2037, 0.859], ["H", "2i", 0.3161, 0.8494, 0.0385], ["H", "2i", 0.3832, 0.849, 0.9033], ["H", "2i", 0.3991, 0.1395, 0.9712], ["H", "2i", 0.3897, 0.7007, 0.4194], ["H", "2i", 0.4602, 0.2025, 0.6386], ["H", "2i", 0.4772, 0.6371, 0.963], ["H", "2i", 0.4662, 0.8019, 0.4953], ["Ni", "2i", 0.3582, 0.6294, 0.7488], ["C", "2i", 0.0243, 0.7773, 0.0483], ["C", "2i", 0.0539, 0.6999, 0.5417], ["C", "2i", 0.0678, 0.1082, 0.2945], ["C", "2i", 0.0895, 0.3426, 0.1635], ["C", "2i", 0.096, 0.2563, 0.9906], ["C", "2i", 0.1079, 0.1701, 0.5008], ["C", "2i", 0.1803, 0.7522, 0.9663], ["C", "2i", 0.2052, 0.5217, 0.5065], ["C", "2i", 0.1961, 0.1745, 0.2207], ["C", "2i", 0.2851, 0.2446, 0.9393], ["C", "2i", 0.316, 0.464, 0.576], ["C", "2i", 0.3489, 0.7737, 0.9675], ["C", "2i", 0.4903, 0.2811, 0.5749], ["Br", "2i", 0.357, 0.9187, 0.7015], ["Br", "2i", 0.3454, 0.6078, 0.2279]], "relaxed_in": "r²SCAN+rVV10", "starting_structure": "a measured one from the Crystallography Open Database"}, "ground_state": {"method": "r²SCAN+rVV10", "program": "our DFT code", "energy_above_hull_meV_per_atom": 164, "magnetic_order": "ferromagnetic", "kind_of_order_is_decided_in_this_method": false}, "notes_on_the_results": {"notes": ["The remaining notes are on the crystal's structure and ground state.", "Its volume ends 7% smaller than in the measured structure from which it began. The calculation leaves out thermal and zero-point expansion.", "The magnetic order is undecided, since the lowest states are too close to rank with confidence."]}, "run_times": {"this_property": ["Our DFT code, r²SCAN+rVV10 single point with Bader charges (80 atoms, 60 k-points, spin-polarised): 5.0 min on 16 vCPUs (Intel Xeon)."]}}